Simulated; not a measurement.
{"material": "amorphous Si₈₀B₂₀ oxynitride with 80% N", "nominal_atomic_percent": {"B": 8.48, "N": 46.06, "O": 11.52, "Si": 33.94}, "how_its_cells_were_made": "The learned potential PET-MAD-S 1.6 cooled 6 melts of about 99 atoms (starting temperature 3800 to 4300 K) at 110 to 120 K/ps, with its pressure corrected to DFT's, to 45% of their starting temperature, and then to 300 K in a few ps. VASP, in r²SCAN+rVV10 without spin, then relaxed each glass's atoms and volume at 0 K. Springs kept the hot anions from pairing. So fast a quench leaves more disorder than a real glass has, and the composition may really crystallise or unmix.", "caution": "Some of these results are doubtful; see the notes after them.", "cells": 6, "density": {"method": "The volume that VASP's r²SCAN+rVV10 gave after the learned potential's quench.", "known_error": "It was 4% from the measured density (root mean square) in 45 oxide glasses and dense films.", "g_per_cm3": 2.87}, "thermal_conductivity": {"method": "Calculated by the harmonic theory of Allen and Feldman, in r²SCAN+rVV10 without spin, by our plane-wave PAW DFT code. That relaxed each cell's atoms again at its volume, to 0.003 eV/Å, and found its force constants by perturbation theory, at 500 eV and Γ. They were interpolated to 4×4×4 wavevectors, with the long-ranged forces of the Born charges. A mode's diffusivity sums its couplings to the others by the heat flux, and we gave that sum's delta function a Gaussian's standard deviation of 2 meV, which is four spacings of the lower half of the modes. The modes have Bose–Einstein statistics, and the structure is frozen at every temperature. Anharmonicity, the long free paths of sound waves, any electrons' heat and a film's interfaces are left out.", "known_error": "It usually reads low, and it failed its check on films. For about 55 bulk oxide glasses at room temperature, it gave a median 0.8 of the measured value, and 0.65 to 1.1 for eight in ten. About a quarter of those were measured as diffusivities, which we multiplied by our own heat capacities. For 19 oxide and nitride films the median was 0.8 too, but that range was 0.5 to 1.6, and it predicted the changes between one laboratory's films no better than assuming none. In–Zn and In–Ga–Zn oxides read 0.45 to 0.75, and no oxide of Hf or Zr could be checked. Other temperatures are nearly unchecked, and the cold values can be much lower still, as Si₃N₄'s was at 100 K.", "numerical_tests": "In tests on three to fourteen oxide cells each, other k-points, a higher cutoff or HSE06 moved the value at 300 K by under 2%. Twice the atoms moved Al₂O₃'s by 2%, and SiO₂'s by −1 ± 8%. VASP's force constants, with our own sum, agreed within 3% in two cells.", "cautions": ["Some of these results are doubtful; see the notes after them."], "at_300_k_w_per_m_k": 1.31, "its_standard_error_over_the_cells": 0.004, "by_cell_at_300_k_w_per_m_k": {"1": 1.31, "2": 1.29, "3": 1.32, "4": 1.31, "5": 1.31, "6": 1.31}, "thermal_diffusivity_at_300_k_mm2_per_s": 0.645, "by_temperature_w_per_m_k": {"100 K": 0.462, "150 K": 0.757, "200 K": 0.99, "250 K": 1.17, "300 K": 1.31, "400 K": 1.5, "500 K": 1.61, "600 K": 1.69}, "notes_on_the_results": {"cautions": ["In every cell, halving or doubling the Gaussian changes the value at 100 K by 11 to 21%."]}}, "minimum_thermal_conductivity": {"method": "Cahill and Pohl's formula, for comparison, with the speeds of sound from Voigt's averages of VASP's r²SCAN+rVV10 elastic constants. For those a learned potential proposed how the ions follow a strain.", "known_error": "For about 75 oxides and nitrides, the value at 300 K was a median 1.0 times the measured one, and 0.7 to 1.6 for eight in ten. Such cells' Young's moduli average about a fifth under the measured ones, so the speeds are probably a tenth low.", "longitudinal_and_transverse_speeds_km_per_s": [9.63, 5.57], "at_300_k_w_per_m_k": 1.6, "at_high_temperature_w_per_m_k": 2.4}, "thermodynamics": {"method": "Our harmonic sums over the same r²SCAN+rVV10 modes of our DFT code, at constant volume.", "known_error": "They weren't checked against measurements. They leave out anharmonicity, expansion, the glass transition and the configurational entropy.", "heat_capacity_j_per_g_k": {"100 K": 0.167, "150 K": 0.319, "200 K": 0.464, "250 K": 0.595, "300 K": 0.707, "400 K": 0.88, "500 K": 0.998, "600 K": 1.08}, "vibrational_entropy_at_300_k_j_per_k_and_mole_of_atoms": 9.77, "zero_point_energy_mev_per_atom": 117.0}, "vibrations": {"method": "Our sums over the same harmonic r²SCAN+rVV10 modes and Allen–Feldman diffusivities of our DFT code, with the cells pooled. A participation ratio is 1 where all atoms share a mode's energy equally.", "known_error": "They weren't checked against measurements. In four cells of various glasses, VASP's wavenumbers agreed within about 5 cm⁻¹ (root mean square). So small a cell describes the lowest band poorly, and overstates a localised mode's participation ratio.", "columns": ["per cent of the modes", "their mean diffusivity in mm²/s", "per cent of the conductivity at 300 K", "their mean participation ratio at Γ", "per cent of the infrared intensity at Γ, by the Born charges of every cell"], "by_wavenumber_per_cm": {"0 to 100": [0.9, 2.674, 7.0, 0.13, 0.0], "100 to 200": [6.9, 1.001, 19.2, 0.44, 0.3], "200 to 300": [10.6, 0.782, 21.5, 0.47, 0.8], "300 to 400": [12.4, 0.704, 20.2, 0.48, 2.3], "400 to 500": [11.4, 0.586, 13.5, 0.47, 4.9], "500 to 600": [8.2, 0.512, 7.1, 0.45, 5.4], "600 to 700": [9.0, 0.388, 4.8, 0.36, 5.7], "700 to 800": [8.8, 0.262, 2.5, 0.33, 11.6], "800 to 900": [8.7, 0.219, 1.6, 0.27, 21.1], "900 to 1000": [7.9, 0.231, 1.2, 0.23, 18.3], "1000 to 1100": [6.5, 0.255, 0.8, 0.2, 11.6], "1100 to 1200": [3.8, 0.224, 0.3, 0.13, 6.2], "1200 to 1300": [2.5, 0.174, 0.1, 0.08, 5.5], "1300 to 1400": [1.5, 0.137, 0.0, 0.05, 3.6], "1400 to 1500": [0.6, 0.104, 0.0, 0.04, 2.4], "1500 to 1600": [0.1, 0.013, 0.0, 0.04, 0.1], "1900 to 2000": [0.1, 0.008, 0.0, 0.02, 0.3]}}, "dielectric_response": {"method": "Perturbation theory in r²SCAN+rVV10 by our DFT code, on a shifted 2×2×2 mesh, with the ions' part from the harmonic modes at Γ. One soft mode can dominate that part in a cell, so these are medians over every cell.", "known_error": "These weren't themselves checked against measurements. In 356 oxide cells both constants were a median 2% above those of a method in VASP, whose static constant erred by about 25% against measured oxides. That one was 1.6 to 1.8 times too high for five of nine films with much La or Zr, and only 0.4 to 0.6 of the four highest measured constants, those of Nb₂O₅, SrTa₂O₆, LaLuO₃ and a bismuth borate.", "electronic_dielectric_constant": 3.74, "static_dielectric_constant": 7.44, "mean_born_charges_e": {"B": 2.15, "N": -2.34, "O": -1.96, "Si": 3.31}}, "notes_on_the_results": {"caution": ["In these cells, as last relaxed in r²SCAN+rVV10 by our DFT code, boron has only two neighbours within 2 Å at 1 of 50 sites. The learned potential's fast quench often leaves such atoms, which a real glass needn't have. In r²SCAN+rVV10, cells with them typically have a harmonic mode at 1,800 to 2,100 cm⁻¹, which cells without them lack."]}, "run_times": ["r²SCAN+rVV10 relaxation, perturbation theory with a field and Allen–Feldman sums in our DFT code, 6 runs (99 atoms): 302 to 374 s each on 16 vCPUs (AMD EPYC)."]}